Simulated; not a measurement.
{"formula": "Li8N2Se", "space_group": "I4_1md", "property": "point defect", "of": {"defect": "Se vacancy"}, "method": {"name": "r²SCAN supercell at one k-point, searched from several starting structures in PBEsol, corrected for its size, and set against HSE06's band edges", "program": "VASP 6.6.1, with our DFT code for the band edges and the permittivity, and pydefect 0.10.1 for the correction", "known_error": "Seven anion vacancies' levels were 0.6 eV from measured ones on average; formation energies were 0.5 eV off for Schottky and Frenkel pairs, nearly all in halides, and a like calculation of neutral oxygen vacancies was 0.8 eV off."}, "notes": ["Charges from +2 to 0 were calculated, in a supercell of 88 atoms whose images lie 9.9 Å apart. There, at one mean-value k-point, away from Γ, VASP relaxed five defect structures with PBEsol, and then, with r²SCAN, the best at each charge that the defect held. A relaxation stops, often at its first step in the second functional, once it is predicted to gain under 4 meV more in the first or 8 meV in the second, and that gain is counted. One that runs out of steps may have up to 50 meV left. The size correction (after Kumagai and Oba) uses a static permittivity of 18.5 to 18.6 by axis.", "Aligned by the mean electrostatic potential, HSE06's valence-band top lies 0.59 eV below r²SCAN's, and its conduction-band bottom 0.12 eV below r²SCAN's, whose gap is 2.53 eV with the supercell's settings. Unless it is said below, a deep level stays put while those edges move, so its depth changes by that edge's shift.", "The remaining notes are on the crystal's structure and ground state.", "The gap in r²SCAN is typically 20 to 30% too narrow, by our tests."], "caution": "Some of these results are doubtful; see the notes after them.", "values": {"host_band_gap_eV": 3.0, "stable_charges": [2, 1, 0], "further_charges_may_be_stable": true, "transition_levels": [{"charges": "+2/+1", "above_valence_band_eV": 0.98, "below_conduction_band_eV": 2.02}, {"charges": "+1/0", "above_valence_band_eV": 1.63, "below_conduction_band_eV": 1.37}], "formation_energy_with_fermi_level_at_valence_band_top_eV": {"+2": -2.01, "+1": -1.03, "0": 0.6}, "formation_energy_with_fermi_level_in_mid_gap_eV": 0.47, "growth_for_these_energies": {"favours_the_defect": "most", "chemical_potentials_from_elements_at_0_K_eV": {"Se": -4.32}, "in_equilibrium_with": ["elemental Li", "solid Li₃N from the Materials Project"]}, "opposite_growth": {"chemical_potentials_from_elements_at_0_K_eV": {"Se": -3.77}, "in_equilibrium_with": ["N₂ gas at 1000 K and 1 bar", "solid Li₂Se from the Materials Project"], "adds_to_formation_energy_eV": 0.55}, "unpaired_electrons": {"+2": 0, "+1": 1, "0": 0}, "capture_of_a_carrier": {"charge_before": 0, "captures": "hole", "zero_phonon_line_eV": 1.63, "relaxation_energy_eV": 0.49, "mean_phonon_energy_meV": 59, "huang_rhys_factor": 8.3, "classical_barrier_to_nonradiative_capture_eV": 0.67, "emission_peak_if_radiative_eV": 1.14, "emission_width_at_300_K_eV": 0.44}}, "structure": {"cell": {"a": 7.02, "c": 9.897}, "sites": [["Li", "4a", 0, 0, 0], ["Li", "4a", 0, 0, 0.4229], ["Li", "8b", 0, 0.1533, 0.1935], ["Li", "16c", 0.1881, 0.2353, 0.5584], ["N", "8b", 0, 0.2685, 0.3841], ["Se", "4a", 0, 0, 0.7349]], "relaxed_in": "r²SCAN", "starting_structure": "a calculated one from the Materials Project"}, "ground_state": {"method": "r²SCAN", "program": "our DFT code", "energy_above_hull_meV_per_atom": 0, "magnetic_order": "none"}, "notes_on_the_results": {"notes": ["At a charge of +2, its 12 nearest Li (at first 2.62 to 3.19 Å away) move about 0.15 Å outwards. At a charge of +1, with one unpaired electron, its 12 nearest Li (at first 2.62 to 3.19 Å away) move about 0.1 Å outwards. At a charge of 0, its 12 nearest Li (at first 2.62 to 3.19 Å away) move by under 0.05 Å on average.", "At a charge of 0 the defect can capture a hole from the valence-band top, which frees 1.63 eV. The atoms then move, by 1.0 amu^½ Å in mass-weighted distance, and give 0.49 eV to phonons, so the emission peaks at 1.14 eV. Of that relaxation, 0.28 eV is the correction for the cell's size, mostly for the ions' polarisation beyond it. The motion and its forces are only those within the cell. By the forces that set off that motion, the phonons' mean energy is 59 meV, and so the Huang–Rhys factor is 8.3. That makes the band 0.40 eV wide at half its height in the cold, and 0.44 eV at 300 K. The two states' parabolas cross 0.67 eV up, which is the classical barrier to capture without light. Any error in HSE06's gap passes into these energies. Stiff modes rule the phonons' mean energy, so the Huang–Rhys factor is a lower bound. The hole is taken from its band's edge, though by this method it first traps itself in this crystal, by 0.40 eV, which would lower the zero-phonon line by as much. In our tests in GaN, this method's emission peaks were 0.15 to 0.9 eV too low.", "No run was made at a negative charge, since the search stops where PBEsol shows no level of the defect's own for more electrons, so such a state isn't ruled out.", "N₂ is taken as no richer than at 1000 K and 1 bar, and all else is at 0 K. With the Fermi level less than 1.03 eV above the valence-band top its energy is below zero, so it would form until it had pushed the Fermi level back.", "HSE06 often makes so wide a gap too narrow, by a few tenths of an eV or, in the widest, by over 2 eV, so levels may lie further from one edge or both than is given, and one just inside the true gap may be missed. The edges' error also passes into the formation energies of charged states, and of those with a shallow or localised carrier."]}, "run_times": {"this_property": ["Our DFT code, r²SCAN single point (22 atoms, 75 k-points): 10 s on 4 vCPUs (Intel Xeon).", "Our DFT code, HSE06 single point with band energies (22 atoms, 75 k-points, bands at 4 k-points): 1.8 min on 16 vCPUs (Intel Xeon).", "Our DFT code, r²SCAN single point with band energies (22 atoms, 75 k-points, bands at 4 k-points): 12 s on 4 vCPUs (Intel Xeon).", "Our DFT code, r²SCAN DFPT Γ-point phonons, permittivity and Born charges with their ground state (22 atoms, 75 k-points, further k-points of its own for the field's response): 41 s on 16 vCPUs (AMD EPYC).", "pydefect, finite-size charge corrections, 7 runs: 2 to 3 s each on 4 vCPUs (AMD EPYC), summing to 18 s.", "Its runs, timed or not, include those on the perfect crystal, and any on an element, but not those behind its hull of competing phases."]}}